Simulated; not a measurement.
{"formula": "Sc2HfZrO", "space_group": "P4/mmm", "property": "relaxed structure and formation energy", "method": {"name": "r²SCAN", "program": "dft", "known_error": "On compounds other than oxides and halides in our tests, it missed measured formation enthalpies by 0.06 eV per atom and volumes by 1.6% on average. Its competing phases and elements may have used any of our builds. Put on one zero, their energies agreed within 0.13 meV per atom in nine of ten, but about one magnetic run in fifty ended in another state."}, "notes": ["A learned potential took the relaxation's first steps, and DFT finished it. No distortion of lower symmetry was looked for, except any that an order of spins or orbitals brings, so the crystal may be unstable against one.", "The values with spin–orbit coupling rest on a further run, with no atom moved and the spins started along c. All the others leave it out.", "The hull is built from a list of measured and predicted phases of these elements, in the same method. Most of those were relaxed by a learned potential and then loosely by DFT, which in a few left the potential's cell as it was.", "In our tests the cohesive energies of 22 transition metals missed by 0.4 eV per atom on average, and a compound carries its elements' errors in proportion.", "The states at the Fermi level are averaged over about 0.1 eV.", "The formation energy is relative to hcp Sc (ferromagnetic in r²SCAN, unlike the real metal; the moments lower that metal by about 40 meV per Sc atom), hcp Hf, ω-Zr (lower in r²SCAN than its usual form) and O₂ molecules.", "Our list of phases has no other structure of this formula, so none was compared."], "caution": "Some of these results are doubtful; see the notes after them.", "structure": {"cell": {"a": 4.399, "c": 4.735}, "sites": [["Sc", "2e", 0, 0.5, 0.5], ["Hf", "1a", 0, 0, 0], ["Zr", "1c", 0.5, 0.5, 0], ["O", "1d", 0.5, 0.5, 0.5]], "relaxed_in": "r²SCAN", "before_relaxation": {"source": "a calculated one from the Alexandria database", "space_group": "P4/mmm", "cell": {"a": 4.424, "c": 4.718}, "sites": [["Sc", "2e", 0, 0.5, 0.5], ["Hf", "1a", 0, 0, 0], ["Zr", "1c", 0.5, 0.5, 0], ["O", "1d", 0.5, 0.5, 0.5]]}}, "values": {"formation_energy_eV_per_atom": -1.193, "energy_above_hull_meV_per_atom": 102, "cohesive_energy_eV_per_atom": 5.78, "band_gap_eV": 0.0, "states_at_fermi_level_per_eV_per_atom": 0.82, "unenhanced_sommerfeld_coefficient_mJ_per_K2_per_mol_of_atoms": 1.94, "density_g_per_cm3": 6.81, "volume_Å3_per_atom": 18.33, "magnetic_order": "antiferromagnetic", "kind_of_order_is_decided_in_this_method": true, "net_moment_μB_per_formula_unit": 0.0, "formation_energy_with_spin_orbit_eV_per_atom": -1.197, "band_gap_with_spin_orbit_eV": 0.0, "states_at_fermi_level_with_spin_orbit_per_eV_per_atom": 0.85, "dimensions_of_bonding": 3, "is_polar": false, "nearest_neighbours_Å": {"Sc–O": 2.2, "Zr–O": 2.37, "Hf–Zr": 3.11}, "neighbours": {"Sc": "2 O at 2.20 Å (180° apart), 4 Sc at 3.11 Å, 4 Hf at 3.23 Å and 4 Zr at 3.23 Å", "Hf": "4 Zr at 3.11 Å and 8 Sc at 3.23 Å [cuboctahedron]", "Zr": "2 O at 2.37 Å (180° apart), 4 Hf at 3.11 Å and 8 Sc at 3.23 Å", "O": "4 Sc at 2.20 Å and 2 Zr at 2.37 Å [OSc₄Zr₂ octahedron]"}, "lowest_mixture_of_other_formulas": [{"formula": "Sc2O3", "space_group": "Ia-3", "share_of_atoms": 0.333, "formation_energy_eV_per_atom": -3.857, "structure_is_from": "the Materials Project"}, {"formula": "HfZr2", "space_group": "P6/mmm", "share_of_atoms": 0.3, "formation_energy_eV_per_atom": -0.03, "structure_is_from": "OQMD"}, {"formula": "Sc", "share_of_atoms": 0.247}, {"formula": "ScHf5", "space_group": "P-62m", "share_of_atoms": 0.12, "formation_energy_eV_per_atom": -0.006, "structure_is_from": "the Materials Project"}], "energy_above_that_mixture_meV_per_atom": 102}, "notes_on_the_results": {"notes": ["DFT often gives a metal weak moments that the real one lacks, so this one's may not be real."]}, "run_times": {"relaxation_and_ground_state": ["The learned potential PET-MAD, first guess at the structure, which DFT may not use (5 atoms): 18 s on 4 vCPUs (Intel Xeon).", "r²SCAN single point, 16 runs: from 7 s (5 atoms, 96 k-points, spin-polarised) to 44 s (10 atoms, 160 k-points, spin-polarised, light settings) on 4 vCPUs, summing to 5.1 min.", "r²SCAN single point, 3 runs (spin-polarised): from 14 s (10 atoms, 200 k-points, light settings) to 55 s (20 atoms, 80 k-points, light settings) on 16 vCPUs (Intel Xeon), summing to 92 s.", "r²SCAN relaxation (5 atoms, 392 k-points, spin-polarised, 5 steps): 43 s on 4 vCPUs (Intel Xeon).", "r²SCAN relaxation, 3 runs (spin-polarised): from 14 s (5 atoms, 896 k-points, 4 steps) to 20 s (5 atoms, 972 k-points, 4 steps) on 16 vCPUs, summing to 51 s.", "r²SCAN single point with band energies (10 atoms, 486 k-points, bands at 126 k-points, spin-polarised): 25 s on 16 vCPUs (Intel Xeon).", "r²SCAN single point with density of states (10 atoms, 147 k-points, 1,176-point k-mesh for the density of states, spin-polarised): 11 s on 16 vCPUs (AMD EPYC).", "r²SCAN+SOC single point with density of states (10 atoms, 147 k-points, 1,176-point k-mesh for the density of states): 54 s on 16 vCPUs (AMD EPYC).", "Together these used 87 vCPU-minutes."]}}